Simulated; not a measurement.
{"formula": "Y3Fe", "space_group": "Pnma", "property": "a calculation that gave no result", "of": {"calculation": "magnetocrystalline anisotropy", "settings": {"functional": "r2SCAN", "self-consistent": false}}, "method": {"name": "magnetocrystalline anisotropy, for the crystal as relaxed in r²SCAN", "program": "dft"}, "notes": ["The remaining notes are on the crystal's structure and ground state.", "r²SCAN puts the magnetic metals Cr, Fe and Co too low in energy beside many of their compounds, so one that has been made can seem unstable, most of all where that element is among its competing phases.", "r²SCAN can give a metal moments that are too large, or that the real one lacks, and can choose the wrong order."], "structure": {"cell": {"a": 7.265, "b": 9.333, "c": 6.455}, "sites": [["Y", "4c", 0.0437, 0.25, 0.1281], ["Y", "8d", 0.1781, 0.0625, 0.6704], ["Fe", "4c", 0.389, 0.25, 0.9631]], "relaxed_in": "r²SCAN", "starting_structure": "a calculated one from the Alexandria database"}, "ground_state": {"method": "r²SCAN", "program": "dft", "energy_above_hull_meV_per_atom": 132, "magnetic_order": "antiferromagnetic"}, "notes_on_the_results": {"notes": ["The anisotropy is not settled, since the spins' response to spin–orbit coupling comes out unstable. An unstable response may be the method's fault, or the calculated collinear order may be no minimum."]}, "run_times": {"this_calculation": ["r²SCAN single point with force-theorem magnetic anisotropy, stopped by an error, 3 runs (16 atoms, 96 k-points, spin-polarised): 4.0 to 7.1 min each on 16 vCPUs (AMD EPYC), summing to 16 min."]}}